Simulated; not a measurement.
{"formula": "Ni3Au2Sn2", "space_group": "R-3m", "property": "orbital make-up of the electronic states", "method": {"name": "r²SCAN, with Löwdin's projections of the states", "program": "our DFT code", "known_error": "In our tests on 61 crystals, our DFT code and VASP agreed within 0.05 eV on a centre and 1 point on a share nine times in ten, but another choice of orbitals often changes a share by 10 to 60% of itself, and typically moves a centre by 0.1 eV, or by 0.3 for an early metal's d and 0.7 for a metal's p."}, "notes": ["Our DFT code projects the states on free atoms' orbitals, made orthogonal by Löwdin's method, and our own script averages over energy, so counts and shares are approximate.", "A shell's centre is the mean energy of the middle 80% of its filled states, over all its element's atoms, and its marks are the means around their 10% and 90% points. Its count includes its share of the bonds, so a formally empty shell has one too.", "Energies are from the Fermi level, and states are counted down to −12 eV, or −17 for Sn 5s and Sn 5p. A shell may have gaps between its marks, so its centre is a mean and needn't be a level. Weight in a distant band can pull a mark far out, and the centre too.", "Densities of states are of both spins, and are converged to about 5%, except beside narrow peaks and in dips. Those at the Fermi level are averaged over about 0.1 eV, so beside a steep edge they take in its tail.", "The rest of the states lies in shells that aren't named, such as most elements' outer s, or in no orbital, as between the atoms. Most metals' empty p shells aren't projected on, so their neighbours' counts and shares take in part of that weight.", "These states are calculated without spin–orbit coupling, which would split Au 5d and Sn 5p."], "values": {"filled_shells": {"Ni 3d": {"electrons_per_atom": 9.0, "centre_eV": -1.73, "lower_mark_eV": -3.5, "upper_mark_eV": -0.8}, "Au 5d": {"electrons_per_atom": 9.7, "centre_eV": -4.73, "lower_mark_eV": -6.1, "upper_mark_eV": -2.5}, "Sn 5s": {"electrons_per_atom": 1.5, "centre_eV": -8.31, "lower_mark_eV": -10.6, "upper_mark_eV": -3.1}, "Sn 5p": {"electrons_per_atom": 3.0, "centre_eV": -4.21, "lower_mark_eV": -7.4, "upper_mark_eV": -1.1}}, "states_at_the_fermi_level_per_eV_per_atom": 0.45, "mean_states_per_eV_per_atom_in_ranges_from_the_fermi_level": {"−1.5 to 0 eV": 1.31, "−0.3 to 0 eV": 0.48, "0 to 0.3 eV": 0.41, "0 to 1.5 eV": 0.33}, "shares_at_the_fermi_level_percent": {"Ni 3d": 54, "Sn 5p": 22, "Au 5d": 7, "Sn 5s": 4, "the rest": 13}, "states_at_the_fermi_level_per_eV_per_atom_of_its_element": {"Ni 3d": 0.56, "Au 5d": 0.11, "Sn 5s": 0.069, "Sn 5p": 0.35}}, "structure": {"cell": {"a": 4.318, "c": 20.423}, "sites": [["Ni", "3a", 0, 0, 0], ["Ni", "6c", 0, 0, 0.2643], ["Au", "6c", 0, 0, 0.1321], ["Sn", "6c", 0, 0, 0.3925]], "relaxed_in": "r²SCAN", "starting_structure": "a calculated one from the Alexandria database"}, "ground_state": {"method": "r²SCAN", "program": "our DFT code", "energy_above_hull_meV_per_atom": 103, "magnetic_order": "none"}, "notes_on_the_results": {"notes": ["Within 1.5 eV of the Fermi level the density of states, per eV and atom and averaged over about 0.1 eV, is highest (2.84) at −1.30 eV. It stays above half of that from −2.23 to −0.93 eV, which reaches beyond those 1.5 eV. Within 1.5 eV of the Fermi level it is lowest (0.27) at +0.70 eV."]}, "run_times": {"this_property": ["Our DFT code, r²SCAN single point with density of states (7 atoms, 10×10×10 k-mesh, 18×18×18 k-mesh for the density of states): 24 s on 16 vCPUs (AMD EPYC)."]}}